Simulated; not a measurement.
{"formula": "GdMnO3", "space_group": "Pnma", "property": "relaxed structure and ground state", "method": {"name": "LAK", "program": "VASP 6.6.1", "in_general": "The crystal is relaxed with density functional theory in VASP, a plane-wave PAW code, using LAK, a meta-GGA functional, with spin. DFT starts from a learned potential's guess (PET-MAD or PET-OMat) where that lies near the starting structure, and from the starting structure too where the guess goes far. A few collinear magnetic orders are tried wherever a moment survives, and the relaxation keeps the starting symmetry unless such an order lowers it. All this is at 0 K, for perfectly ordered crystals, without zero-point energy, spin–orbit coupling, a Hubbard U or long-range dispersion forces. VASP gives the energies, forces and stresses, and our own optimiser moves the atoms and the cell, with the stress corrected for the finite cutoff."}, "structure": {"cell": {"a": 5.915, "b": 7.506, "c": 5.394}, "sites": [["Gd", "4c", 0.0792, 0.25, 0.4845], ["Mn", "4a", 0, 0, 0], ["O", "4c", 0.4658, 0.25, 0.6059], ["O", "8d", 0.1745, 0.5509, 0.7069]], "relaxed_in": "LAK", "starting_structure": "a measured one from the Crystallography Open Database", "before_relaxation": {"space_group": "Pnma", "cell": {"a": 5.866, "b": 7.431, "c": 5.318}, "sites": [["Gd", "4c", 0.0807, 0.25, 0.4834], ["Mn", "4a", 0, 0, 0], ["O", "4c", 0.471, 0.25, 0.603], ["O", "8d", 0.1754, 0.5508, 0.7057]]}}, "values": {"volume_Å3_per_atom": 11.97, "density_g_per_cm3": 7.22, "formation_energy_eV_per_atom": -2.987, "band_gap_eV": 0.45, "least_direct_gap_eV": 0.45, "magnetic_order": "ferrimagnetic", "net_spin_moment_μB_per_formula_unit": 3.0, "largest_atomic_spin_moment_μB": 6.91}, "measured": ["Measured at an unlisted temperature: a = 5.866 Å, b = 7.431 Å and c = 5.318 Å (Mori et al., Materials Letters 54, 238, 2002; COD 1531806). The relaxed volume is 3.3% larger. In the measured cell, the relaxed fractional coordinates put every atom within 0.04 Å of its measured place."], "notes_on_the_results": {"notes": ["Relaxed GdMnO₃: space group Pnma, 20 atoms in the primitive cell, 11.97 Å³ per atom, 7.22 g/cm³", "Neighbours: Gd has 8 O at 2.31 to 2.62 Å [1 more O at 3.25 Å]. Mn has 6 O (2 at 1.93, 2 at 1.97 and 2 at 2.26 Å) [MnO₆ octahedron, uneven bonds, angles 86 to 94°]. O1 has 2 Mn at 1.97 Å (144° apart) and 2 Gd at 2.31 and 2.38 Å. O2 has 2 Mn at 1.93 and 2.26 Å and 3 Gd (1 at 2.36, 1 at 2.57 and 1 at 2.62 Å). The shortest Gd–Mn distance is 3.12 Å, Mn–Mn 3.75 Å and Gd–Gd 3.87 Å.", "Formation energy: −2.987 eV per atom, from ferromagnetic hcp Gd (space group P6_3/mmc), antiferromagnetic δ-Mn (space group Im-3m, not its usual form) and O₂ molecules.", "Magnetism: ferrimagnetic, with a net moment of 3.00 μB per formula unit (μ₀M = 0.584 T). Spins are opposed in all of the Gd–Mn pairs at 3.12 Å and in all at 3.25 Å. The pairs of Mn spins that O bridges at over 140° are Mn–O–Mn at 3.75 Å (144°) and 4.00 Å (146°). The moments within atomic spheres, whose radii are about 0.4 of each atom's shortest bond and so grow with it, are Gd 6.91, Mn −3.33, O1 −0.03, O2 −0.08 μB.", "This is the lowest state found from 37 collinear starts. On the structure relaxed from parallel spins, rougher runs with fewer k-points give the states these energies in meV per Gd or Mn atom, by the share of pairs that are opposed: this order (none of Mn–Mn at 3.75 Å, none at 4.00 Å, none of Gd–Gd at 3.87 Å, none at 3.89 Å and all of Gd–Mn at 3.12 Å), −8.0; none of Mn–Mn at 3.75 Å, none at 4.00 Å, half of Gd–Gd at 3.87 Å, half at 3.89 Å and 3/4 of Gd–Mn at 3.12 Å, −6.2; none of Mn–Mn at 3.75 Å, none at 4.00 Å, all of Gd–Gd at 3.87 Å, all at 3.89 Å and half of Gd–Mn at 3.12 Å, −4.3; parallel, 0; all of Mn–Mn at 3.75 Å, all at 4.00 Å, all of Gd–Gd at 3.87 Å, all at 3.89 Å and half of Gd–Mn at 3.12 Å, +15.2. With the full k-points, and relaxed only where that promised a gain, this state lies 8.1 meV per Gd or Mn atom below parallel spins. Relaxing this order promised next to no gain, so its structure is the one to which the parallel start relaxed. The list leaves out further states, from −4.3 up.", "Band gap (LAK): 0.45 eV, direct, at a point near k = (0, 0, 0.17). Both edges belong to the minority spin. Here k is in the reciprocal axes of the conventional cell."]}, "run_times": {"this_calculation": ["VASP, LAK single point, 22 runs (20 atoms, spin-polarised, light settings): from 13 min (24 k-points) to 34 min (36 k-points) on 4 vCPUs, summing to 8.8 h.", "VASP, LAK single point, 20 runs (spin-polarised): from 7.4 min (20 atoms, 36 k-points, light settings) to 38 min (40 atoms, 3×3×3 k-mesh, light settings) on 16 vCPUs, summing to 5.0 h.", "The learned potential PET-OMat, finite-difference Hessian to precondition DFT's relaxation (20 atoms): 10 s on 4 vCPUs (AMD EPYC).", "VASP, LAK relaxation (20 atoms, 54 k-points, spin-polarised, 4 steps): 38 min on 16 vCPUs (AMD EPYC).", "VASP, LAK single point with band energies (20 atoms, 96 k-points, bands at 138 k-points, spin-polarised): 91 min on 16 vCPUs (AMD EPYC).", "Together these used 150 vCPU-hours."]}}